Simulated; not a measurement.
{"formula": "BaAgSeF", "space_group": "P4/nmm", "property": "large polarons", "method": {"name": "r²SCAN, by Fröhlich's model and Feynman's solution of it, from the band masses, the Born charges and the vibrations at Γ", "program": "dft", "known_error": "In our tests on six simple semiconductors and halides, the electrons' coupling lay within 20% of the value that follows from measurements in five (listed by Devreese, arXiv:cond-mat/0004497) and was half of it in CuCl (whose measured phonon we took from memory), and holes, edges of d or f bands and compounds of Pb, Bi or Po weren't tested."}, "notes": ["Spin–orbit coupling is left out. Where an edge is made of the levels of Se, other than s levels, it can change that carrier's mass severalfold, and the other values change with the mass.", "Masses are in electron masses, at the polar phonons' energy from each band edge, and α is the Fröhlich coupling. The model leaves out short-range forces, which can trap a carrier whatever its α.", "The remaining notes are on the crystal's structure and ground state.", "r²SCAN puts Cu's and Ag's filled d levels too high, so such a compound's gap is typically 0.6 to 1.1 eV too narrow, and can close."], "structure": {"origin_choice": 2, "cell": {"a": 4.354, "c": 9.489}, "sites": [["Ag", "2a", 0.75, 0.25, 0], ["Ba", "2c", 0.25, 0.25, 0.3411], ["Se", "2c", 0.25, 0.25, 0.8185], ["F", "2b", 0.75, 0.25, 0.5]], "relaxed_in": "r²SCAN", "starting_structure": "a calculated one from the Materials Project"}, "values": {"electron_frohlich_coupling": 1.76, "electron_polaron_binding_meV": 45, "electron_polaron_mass_m_e": 0.48, "hole_frohlich_coupling": 3.42, "hole_polaron_binding_meV": 93, "hole_polaron_mass_m_e": null, "mean_longitudinal_polar_phonon_meV": 25}, "ground_state": {"method": "r²SCAN", "program": "dft", "energy_above_hull_meV_per_atom": 0, "magnetic_order": "none"}, "notes_on_the_results": {"notes": ["ε∞ is 5.08 and ε₀ is 14.1, and 1/ε∞ − 1/ε₀, as a mean over directions, is 0.127. The longitudinal polar modes that screen most lie between 16 and 40 meV.", "Electrons, at Γ: the conductivity mass is 0.34, and α uses ⟨√m⟩² = 0.34. Summed over the polar modes, α is 1.76, and with a mean phonon of 25 meV the length √(ħ/2mω) is 21.2 Å. The polaron is bound by 45.2 meV, and its mass is 0.48.", "Holes, at Γ: the conductivity mass is 0.87, and α uses ⟨√m⟩² = 1.2, over 2 bands. Summed over the polar modes, α is 3.42, and with a mean phonon of 26 meV the length √(ħ/2mω) is 10.9 Å. The polaron is bound by 92.7 meV, and its mass is 2.4. With the band's anisotropy, the coupling adds to the polaron's mass, to first order, as α = 4.34 would in a round band. The bands' mixing, which is left out, would make the polaron heavier. By direction and band, the masses run from about 0.29 to 19 or more, so one mass stands for them only roughly. The band is no ellipsoid, and by a rough estimate its warping could change the polaron's mass by over a fifth. So the polaron's mass counts as no value.", "Each band within 0.12 eV of an edge is calculated out to 0.4 Å⁻¹ from it, and interpolated smoothly between the calculated directions. The conductivity mass is from the carriers' mean squared speed in those bands, by Boltzmann's weights. Their kT is set to two fifths of the phonons' energy, so that a parabolic band's current would be carried at that energy.", "For the coupling and the range of masses, a band is taken as a parabola in each direction, which understates α and the polaron's mass where it flattens further out. Where it doesn't reach the phonons' energy, the parabola is fitted where it comes nearest to that, and is rough. In the coupling, a split-off band counts by its Boltzmann factor at 300 K, or is left out if it's over 0.04 eV away and flat in some direction. A polaron's mass is the conductivity mass times the factor that Feynman's whole solution gives for the ellipsoid that best fits its band."]}, "run_times": {"this_property": ["r²SCAN DFPT Γ-point phonons, permittivity and Born charges with their ground state (8 atoms, 72 k-points, 576-point k-mesh for the field's response in a reduced basis): 2.7 min on 16 vCPUs (Intel Xeon).", "r²SCAN single point with band energies, 2 runs (8 atoms, 64 k-points): 7 s (bands at 49 k-points) and 25 s (bands at 169 k-points) on 4 vCPUs.", "Together these used 45 vCPU-minutes."]}}